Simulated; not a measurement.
{"formula": "ZrTiTa2", "space_group": "F-43m", "property": "Bader charges", "method": {"name": "r²SCAN, with Bader's analysis of the density", "program": "our DFT code", "known_error": "In our tests on over 100 crystals, our DFT code's and VASP's mean charges of an element differed by 0.01 e in the median, and by about 0.3 e at most, in perchlorates, where our DFT code's match a calculation with all the electrons."}, "notes": ["Sites are numbered by element in the order of the structure's list, and are given only where an element's atoms differ by 0.05 e or more.", "A Bader charge is not an oxidation state: in a salt it's usually smaller, and in an alloy it also counts how the atoms share the space.", "Our own script averages the atoms' charges, and gives any maximum of the density on a bond between two like atoms of a non-metal or metalloid to those atoms.", "Electrons between the atoms, as in an electride, count as an atom's unless the density has a maximum there.", "The values leave out spin–orbit coupling.", "The remaining notes are on the crystal's structure and ground state.", "r²SCAN can give a metal moments that are too large, or that the real one lacks, and can choose the wrong order."], "structure": {"cell": {"a": 6.735}, "sites": [["Zr", "4a", 0, 0, 0], ["Ti", "4c", 0.25, 0.25, 0.25], ["Ta", "4b", 0.5, 0.5, 0.5], ["Ta", "4d", 0.75, 0.75, 0.75]], "relaxed_in": "r²SCAN", "starting_structure": "a calculated one from the Open Quantum Materials Database"}, "values": {"mean_charges_e": {"Zr": 0.84, "Ti": 0.85, "Ta": -0.84}, "charges_of_unlike_sites_e": {"Ta1": -0.75, "Ta2": -0.94}, "mean_basin_volumes_Å3": {"Zr": 16.4, "Ti": 12.8, "Ta": 23.6}}, "ground_state": {"method": "r²SCAN", "program": "our DFT code", "energy_above_hull_meV_per_atom": 114, "magnetic_order": "ferromagnetic"}, "run_times": {"this_property": ["Our DFT code, r²SCAN single point with Bader charges (4 atoms, 3,456 k-points, spin-polarised): 55 s on 4 vCPUs (Intel Xeon)."]}}